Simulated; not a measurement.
{"formula": "SnGeSe2", "space_group": "P2_1/m", "property": "Bader charges", "method": {"name": "r²SCAN+rVV10, with Bader's analysis of the density", "program": "our DFT code", "known_error": "In our tests on over 100 crystals, our DFT code's and VASP's mean charges of an element differed by 0.01 e in the median, and by about 0.3 e at most, in perchlorates, where our DFT code's match a calculation with all the electrons."}, "notes": ["A Bader charge is not an oxidation state: in a salt it's usually smaller, and in an alloy it also counts how the atoms share the space.", "Our own script averages the atoms' charges, and gives any maximum of the density on a bond between two like atoms of a non-metal or metalloid to those atoms.", "Electrons between the atoms, as in an electride, count as an atom's unless the density has a maximum there.", "The values leave out spin–orbit coupling."], "caution": "The crystal's structure or ground state is in some doubt; see the notes after the results.", "structure": {"cell": {"a": 7.085, "b": 4.08, "c": 7.252, "beta": 109.1}, "sites": [["Sn", "2e", 0.2338, 0.25, -0.0106], ["Ge", "2e", 0.7264, 0.25, 0.4942], ["Se", "2e", 0.0023, 0.25, 0.2528], ["Se", "2e", 0.4904, 0.25, 0.7199]], "relaxed_in": "r²SCAN+rVV10", "starting_structure": "a calculated one from the Alexandria database"}, "values": {"mean_charges_e": {"Sn": 0.91, "Ge": 0.71, "Se": -0.81}, "mean_basin_volumes_Å3": {"Sn": 23.3, "Ge": 18.9, "Se": 28.4}}, "ground_state": {"method": "r²SCAN+rVV10", "program": "our DFT code", "energy_above_hull_meV_per_atom": 68, "magnetic_order": "none"}, "notes_on_the_results": {"notes": ["The remaining notes are on the crystal's structure and ground state.", "Started from a learned potential's guess instead, DFT relaxes the crystal into another form, with space group P2_1/m and 24.98 Å³ per atom, which is 21 meV per atom lower.", "Another structure of this formula, one from the Materials Project in space group Pmc2_1, lies 47 meV per atom below the crystal.", "The ground state's bands, in r²SCAN+rVV10, touch or overlap only slightly, and that functional can close a real gap."]}, "run_times": {"this_property": ["Our DFT code, r²SCAN+rVV10 single point with Bader charges (8 atoms, 200 k-points): 27 s on 4 vCPUs (AMD EPYC)."]}}